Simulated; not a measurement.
{"formula": "Eu2SnBr6", "space_group": "R-3m", "property": "band gap", "method": {"name": "HSE06, without phonons or spin–orbit coupling", "program": "our DFT code", "known_error": "In our tests on three rock-salt chalcogenides of divalent europium, HSE06's gap was 1 to 1.5 eV narrower than the measured one, and we have no test on its other compounds."}, "notes": ["With divalent europium this gap depends on the code: VASP's is usually about 0.3 eV narrower than our DFT code's.", "HSE06 with spin–orbit coupling isn't set up here for magnets.", "Spin–orbit coupling, which is left out, may change this gap.", "Coordinates of k are in the reciprocal axes of the conventional cell.", "The remaining notes are on the crystal's structure and ground state.", "r²SCAN can make the volume of a compound of divalent Eu 5% too small."], "caution": "The crystal's structure or ground state is in some doubt; see the notes after the results.", "structure": {"cell": {"a": 4.414, "c": 55.668}, "sites": [["Eu", "6c", 0, 0, 0.4439], ["Sn", "3a", 0, 0, 0], ["Br", "6c", 0, 0, 0.0819], ["Br", "6c", 0, 0, 0.1939], ["Br", "6c", 0, 0, 0.3046]], "relaxed_in": "r²SCAN+rVV10", "starting_structure": "a calculated one from the Open Quantum Materials Database"}, "values": {"band_gap_eV": 1.71, "gap_type": "direct", "valence_top_at": "zone-boundary point k = (0, 0, 1.5)", "conduction_bottom_at": "zone-boundary point k = (0, 0, 1.5)", "least_direct_gap_eV": 1.71, "band_gap_with_spin_orbit_eV": null}, "ground_state": {"method": "r²SCAN+rVV10", "program": "our DFT code", "energy_above_hull_meV_per_atom": 61, "band_gap_eV": 0.0, "band_gap_with_spin_orbit_eV": 0.0, "magnetic_order": "ferromagnetic", "kind_of_order_is_decided_in_this_method": false}, "notes_on_the_results": {"notes": ["Both edges belong to the majority spin.", "The structure was relaxed as a metal's, since r²SCAN+rVV10 leaves it no gap.", "The remaining notes are on the crystal's structure and ground state.", "The magnetic order is undecided, since the lowest states are too close to rank with confidence.", "r²SCAN puts europium's filled 4f states too high, which often closes a gap, and then makes its magnetic order unreliable. In that functional the crystal's electrons nearly fill whole bands, so the real one may well be a semiconductor.", "Spin–orbit coupling takes the ground state's density of states at the Fermi level from 0.15 to 0.28 per eV per atom.", "r²SCAN+rVV10 can choose the wrong magnetic order in a metal."]}, "run_times": {"this_property": ["Our DFT code, HSE06 single point with band energies (9 atoms, 64 k-points, bands at 4 k-points, spin-polarised): 36 s on 16 vCPUs (AMD EPYC)."]}}